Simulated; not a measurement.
{"material": "amorphous SiO₂/largely crystalline HfO₂ with an oxide layer of 75% V and 25% Sr", "family": "dipole layers between amorphous silica and largely crystalline hafnia", "design": {"dopant": "V", "codopant": "Sr", "share": 25}, "added_cations_1e14_per_cm2": {"Sr": 1.81, "V": 5.44}, "method": "Learned potentials made this structure. NEP89 quenched the two films, and PET-MAD relaxed them, and then, with every mass set to 25 u, melted the middle of the stack at 5000 K, held it at 3200 K for 4.5 ps, cooled it to 1400 K in 9 ps and then to 100 K, and relaxed it. r²SCAN at 500 eV (PAW, Γ point, dipole correction) then relaxed it for up to 12 steps, towards 0.12 eV/Å. Atoms tagged 0 stayed where the potentials put them, and those tagged 2 moved as one body. The undoped stacks' and crystalline oxides' values were calculated beforehand in the DFT code, with the same PAW files. A threshold shift is the vacuum step of a blank, which is the same stack with a layer of HfO₂, less this stack's.", "check_against_measurements": "This method missed its check: for six elements, differences between mean shifts were 0.32 V off, where 0.25 was allowed and predicting no change gives 0.44. That supports a large change's direction, and not its size. The other quantities are unchecked. Measured with Sr alone, in other stacks: the most negative of five caps of unknown dose (Kirsch et al., Applied Physics Letters, 2008), whose shifts were 0.25 to 0.6 V in size (Sivasubramani et al., VLSI Symposium 2007). No measured shift was compared for V.", "limits": "There is no silicon channel, gate metal or fixed charge, and the layer was put at the interface by hand. The potentials have no explicit long-range electrostatics. PET-MAD's energies favour large dipoles more than r²SCAN's do, so it probably exaggerates differences between layers. The slab's free faces can set its gap. The melt's height is fixed by an assumed volume for each oxide, which the added thickness mostly repeats.", "note": "This is one small glass. Its step scatters from glass to glass by 0.6 to 1.2 V, depending on the layer, so only the mean of many is a prediction. A state's shares are as the DFT code divides it among the atoms, and another division would give other shares.", "zero_of_the_shifts": "The blank only adds HfO₂ to HfO₂, which should shift nothing, yet its vacuum step lies 0.26 ± 0.05 V from that of the stack with no layer, for an unknown cause. So the zero of these shifts is unsure by about that much, and those from the blank were mostly more negative than the measured ones.", "threshold_shift_of_all_cells_V": {"mean": -0.378, "standard_error": 0.071, "cells": 126, "mean_from_the_stack_with_no_layer": -0.111}, "r2SCAN": {"vacuum_step_hafnia_less_silica_eV": -1.85, "slab_gap_eV": 2.563, "highest_filled_state_shares": {"O": 0.94, "Si": 0.02, "Hf": 0.02, "V": 0.02, "Sr": 0.0}, "lowest_empty_state_shares": {"O": 0.27, "Si": 0.0, "Hf": 0.02, "V": 0.71, "Sr": 0.0}, "threshold_shift_V": 0.852, "largest_force_left_eV_per_angstrom": 1.268, "dopants": {"Sr": {"effective_coordination_number": 5.08, "oxygen_bond_angstrom": 2.545, "share_of_its_oxygens_on_Si": 0.1, "share_of_its_oxygens_on_Hf": 0.5}, "V": {"effective_coordination_number": 3.92, "oxygen_bond_angstrom": 1.715, "share_of_its_oxygens_on_Si": 0.21, "share_of_its_oxygens_on_Hf": 0.62}}, "Si_O_Si_bridges": 43, "oxygens_on_one_Si": 10, "O_O_bonds": 0}, "structure_from_the_learned_potentials": {"cell_angstrom": [10.5, 10.5, 30.0], "elements": "O O Si Si Si Si O Si O O O Si O O O O O O O O Si Si Si Si O O O O O O O Si O O O O O O Si O Si O O O Si Si Si Si O O Si Si Si O O O Si O O O O O O Si Si Si O O O O O O Hf O O O Hf O Hf O O Hf Hf O Hf O O O O Hf O Hf Hf O O O O O O O O O O O O O O O O Hf O O Hf Hf O Hf O O O O Hf Hf Hf O Hf Hf Hf Hf O O O O O O Hf O O O O Hf Hf O O Hf O V O Sr O O O O O O O O V O O O O V V V Sr O O O V", "tags": "0100001111100111010100100100001000100110110110111110111110110001001100001121112222212221222111221122212121111112122221121212122112112221121121211111111111111111111111111", "positions_angstrom": [[1.488, 1.186, 7.027], [3.816, 1.505, 10.011], [5.208, 3.607, 6.371], [2.001, 6.512, 8.592], [0.108, 1.765, 7.721], [2.524, 10.424, 6.801], [4.113, 3.343, 18.098], [1.495, 1.316, 13.058], [2.936, 1.042, 12.396], [3.222, 9.268, 14.721], [5.468, 0.78, 11.966], [10.142, 4.735, 8.021], [2.964, 9.984, 8.32], [9.012, 7.817, 10.459], [4.58, 9.507, 10.269], [7.506, 8.011, 16.626], [0.076, 7.246, 5.227], [8.534, 5.244, 11.306], [6.92, 10.474, 6.239], [5.027, 8.729, 12.769], [5.449, 0.636, 6.573], [6.545, 5.991, 6.512], [5.076, 3.15, 16.795], [3.738, 6.014, 6.236], [5.057, 3.62, 7.987], [6.681, 3.876, 10.023], [7.717, 6.801, 5.756], [5.443, 2.107, 5.894], [2.614, 6.814, 5.403], [1.752, 9.341, 5.869], [2.204, 7.095, 10.066], [5.653, 4.68, 9.05], [9.348, 0.839, 7.212], [1.266, 7.563, 7.596], [7.026, 9.329, 11.038], [9.539, 5.99, 7.2], [3.376, 6.123, 7.821], [2.899, 5.444, 12.031], [8.242, 3.949, 10.374], [9.103, 8.836, 6.342], [3.709, 8.235, 13.608], [0.241, 1.748, 9.321], [10.342, 3.314, 7.241], [0.443, 1.754, 11.903], [4.375, 4.843, 11.674], [9.23, 7.217, 6.156], [4.159, 1.694, 11.594], [5.55, 9.689, 11.566], [4.557, 5.22, 10.098], [9.03, 4.341, 9.064], [9.93, 1.454, 10.694], [4.172, 0.146, 9.198], [1.969, 6.73, 11.632], [8.708, 2.506, 10.9], [5.651, 5.473, 12.488], [1.491, 3.331, 17.12], [9.259, 6.699, 11.634], [7.96, 9.428, 8.436], [2.489, 7.948, 12.554], [9.336, 10.449, 10.547], [6.523, 4.466, 5.945], [3.907, 4.44, 5.808], [3.986, 0.092, 6.053], [8.32, 9.267, 10.063], [1.427, 7.761, 5.979], [8.323, 10.082, 7.01], [4.366, 3.248, 11.939], [4.52, 4.077, 15.517], [5.176, 6.732, 6.046], [1.083, 5.178, 8.632], [6.45, 5.825, 8.163], [5.37, 0.556, 8.193], [7.292, 6.063, 16.934], [5.526, 1.689, 16.415], [7.423, 4.352, 22.95], [0.089, 8.843, 20.095], [7.187, 1.689, 20.624], [0.831, 8.817, 17.611], [7.424, 8.133, 24.329], [0.429, 6.886, 22.748], [3.924, 4.357, 22.96], [5.674, 5.468, 23.234], [3.922, 8.136, 24.335], [9.193, 6.118, 21.017], [5.674, 0.224, 23.242], [0.424, 4.356, 22.96], [9.173, 1.587, 24.722], [3.17, 8.176, 17.969], [2.173, 1.592, 24.73], [3.923, 2.888, 24.353], [5.674, 1.589, 24.72], [0.508, 6.942, 20.624], [7.258, 7.119, 20.585], [10.087, 2.094, 15.512], [2.174, 9.284, 24.766], [2.174, 4.036, 24.773], [7.33, 0.581, 19.05], [9.184, 0.895, 20.945], [9.17, 4.032, 24.771], [0.426, 9.61, 22.95], [3.916, 1.638, 22.767], [5.492, 8.099, 20.438], [2.172, 6.841, 24.713], [7.004, 5.709, 14.946], [7.422, 1.634, 22.764], [6.392, 4.044, 17.32], [3.674, 0.241, 19.037], [5.703, 5.564, 21.14], [5.2, 6.455, 16.771], [5.636, 4.465, 19.327], [8.997, 5.13, 17.51], [3.912, 6.886, 22.749], [9.159, 10.087, 19.142], [0.426, 8.134, 24.334], [5.676, 9.28, 24.761], [2.174, 0.23, 23.247], [7.424, 9.607, 22.943], [2.41, 8.209, 20.572], [7.465, 10.25, 14.956], [3.922, 9.611, 22.95], [1.951, 9.654, 19.256], [0.424, 2.887, 24.354], [3.927, 1.439, 20.591], [9.175, 6.837, 24.702], [0.631, 1.892, 20.613], [9.174, 5.468, 23.234], [2.173, 5.474, 23.238], [3.937, 6.947, 20.681], [2.103, 0.461, 21.126], [5.677, 4.034, 24.772], [4.008, 6.78, 14.359], [2.759, 5.586, 16.852], [5.672, 6.84, 24.7], [0.425, 1.639, 22.767], [7.424, 2.885, 24.35], [2.079, 5.673, 21.143], [2.44, 2.876, 20.189], [9.172, 9.277, 24.76], [7.763, 3.575, 19.808], [1.27, 9.452, 15.324], [9.175, 0.224, 23.243], [5.426, 2.816, 20.426], [7.422, 6.88, 22.746], [2.225, 4.341, 18.722], [0.121, 3.641, 19.545], [7.26, 5.424, 13.299], [8.943, 2.471, 17.747], [5.53, 9.967, 17.634], [7.752, 3.873, 13.383], [0.54, 0.701, 19.062], [1.703, 0.623, 16.377], [3.897, 5.51, 19.261], [5.646, 0.45, 21.191], [8.397, 6.876, 13.003], [9.032, 10.233, 17.122], [6.863, 6.073, 18.908], [1.794, 7.355, 17.378], [9.847, 8.744, 15.004], [1.11, 6.216, 18.69], [0.365, 6.499, 11.843], [8.102, 8.496, 19.531], [4.075, 5.76, 15.785], [8.47, 9.266, 15.832], [1.164, 2.184, 15.859], [7.724, 2.138, 15.305], [1.586, 7.413, 15.705], [0.901, 10.489, 13.704], [1.814, 2.454, 14.212], [9.085, 3.794, 18.624]]}, "structure_after_r2SCAN": {"cell_angstrom": [10.5, 10.5, 30.0], "elements": "O O Si Si Si Si O Si O O O Si O O O O O O O O Si Si Si Si O O O O O O O Si O O O O O O Si O Si O O O Si Si Si Si O O Si Si Si O O O Si O O O O O O Si Si Si O O O O O O Hf O O O Hf O Hf O O Hf Hf O Hf O O O O Hf O Hf Hf O O O O O O O O O O O O O O O O Hf O O Hf Hf O Hf O O O O Hf Hf Hf O Hf Hf Hf Hf O O O O O O Hf O O O O Hf Hf O O Hf O V O Sr O O O O O O O O V O O O O V V V Sr O O O V", "tags": "0100001111100111010100100100001000100110110110111110111110110001001100001121112222212221222111221122212121111112122221121212122112112221121121211111111111111111111111111", "positions_angstrom": [[1.488, 1.186, 7.027], [3.748, 1.483, 10.032], [5.208, 3.607, 6.371], [2.001, 6.512, 8.592], [0.108, 1.765, 7.721], [2.524, 10.424, 6.801], [3.727, 3.78, 18.322], [1.346, 1.578, 13.106], [2.812, 1.3, 12.493], [3.036, 9.596, 14.516], [5.345, 0.836, 11.998], [10.142, 4.735, 8.021], [2.964, 9.984, 8.32], [8.892, 7.805, 10.487], [4.595, 9.512, 10.255], [7.278, 8.391, 16.636], [0.076, 7.246, 5.227], [8.526, 5.214, 11.361], [6.92, 10.474, 6.239], [4.957, 8.815, 12.756], [5.449, 0.636, 6.573], [6.545, 5.991, 6.512], [4.679, 3.625, 16.989], [3.738, 6.014, 6.236], [5.057, 3.62, 7.987], [6.675, 3.892, 10.019], [7.717, 6.801, 5.756], [5.443, 2.107, 5.894], [2.614, 6.814, 5.403], [1.752, 9.341, 5.869], [2.157, 7.134, 10.047], [5.653, 4.68, 9.05], [9.348, 0.839, 7.212], [1.266, 7.563, 7.596], [7.012, 9.455, 11.064], [9.539, 5.99, 7.2], [3.376, 6.123, 7.821], [2.853, 5.549, 12.022], [8.229, 3.963, 10.38], [9.103, 8.836, 6.342], [3.552, 8.472, 13.512], [0.216, 1.756, 9.32], [10.342, 3.314, 7.241], [0.343, 1.874, 11.883], [4.324, 4.936, 11.665], [9.23, 7.217, 6.156], [4.062, 1.776, 11.608], [5.515, 9.763, 11.569], [4.57, 5.278, 10.092], [9.058, 4.376, 9.102], [9.877, 1.466, 10.674], [4.172, 0.146, 9.198], [1.895, 6.813, 11.609], [8.622, 2.48, 10.854], [5.556, 5.586, 12.534], [1.167, 3.722, 17.169], [9.182, 6.689, 11.655], [7.96, 9.428, 8.436], [2.374, 8.111, 12.438], [9.348, 10.437, 10.544], [6.523, 4.466, 5.945], [3.907, 4.44, 5.808], [3.986, 0.092, 6.053], [8.288, 9.289, 10.073], [1.427, 7.761, 5.979], [8.323, 10.082, 7.01], [4.335, 3.337, 11.897], [4.026, 4.602, 15.782], [5.176, 6.732, 6.046], [1.083, 5.178, 8.632], [6.45, 5.825, 8.163], [5.37, 0.556, 8.193], [6.87, 6.506, 17.024], [5.189, 2.207, 16.551], [6.939, 5.051, 23.118], [-0.401, 9.371, 20.054], [6.74, 2.343, 20.814], [0.818, 9.304, 17.694], [6.94, 8.832, 24.497], [-0.056, 7.585, 22.916], [3.439, 5.056, 23.128], [5.19, 6.167, 23.401], [3.438, 8.835, 24.503], [8.716, 6.767, 21.18], [5.19, 0.923, 23.41], [-0.061, 5.056, 23.127], [8.689, 2.286, 24.89], [2.99, 8.51, 18.537], [1.688, 2.291, 24.897], [3.439, 3.587, 24.521], [5.19, 2.288, 24.887], [0.056, 7.543, 20.792], [6.787, 7.722, 20.726], [9.842, 2.331, 15.696], [1.69, 9.983, 24.934], [1.689, 4.735, 24.94], [6.918, 1.295, 19.202], [8.732, 1.508, 21.13], [8.686, 4.731, 24.939], [-0.058, 10.31, 23.117], [3.432, 2.338, 22.934], [5.003, 8.709, 20.54], [1.688, 7.54, 24.881], [6.701, 6.011, 15.058], [6.938, 2.333, 22.932], [5.943, 4.587, 17.529], [3.237, 0.775, 19.268], [5.248, 6.238, 21.286], [4.788, 6.989, 16.857], [5.185, 5.062, 19.499], [8.602, 5.65, 17.639], [3.427, 7.586, 22.917], [8.696, 10.739, 19.289], [-0.059, 8.833, 24.502], [5.191, 9.979, 24.929], [1.689, 0.929, 23.415], [6.939, 10.306, 23.111], [1.878, 8.84, 20.871], [7.587, 10.499, 14.843], [3.438, 10.31, 23.117], [1.508, 10.251, 19.501], [-0.061, 3.586, 24.522], [3.484, 2.084, 20.743], [8.69, 7.536, 24.869], [0.172, 2.503, 20.778], [8.689, 6.167, 23.401], [1.689, 6.173, 23.406], [3.428, 7.544, 20.801], [1.638, 1.096, 21.305], [5.192, 4.733, 24.94], [3.758, 7.058, 14.35], [2.353, 6.03, 17.118], [5.188, 7.539, 24.868], [-0.059, 2.338, 22.935], [6.939, 3.584, 24.518], [1.607, 6.321, 21.339], [1.974, 3.458, 20.369], [8.688, 9.976, 24.927], [7.354, 4.157, 19.938], [1.265, 9.806, 15.42], [8.691, 0.923, 23.41], [4.996, 3.475, 20.681], [6.938, 7.579, 22.913], [1.788, 4.79, 18.794], [-0.305, 4.204, 19.638], [7.088, 5.607, 13.459], [8.536, 2.978, 17.855], [5.284, 10.124, 18.45], [7.624, 4.084, 13.633], [0.098, 1.289, 19.238], [1.618, 1.034, 16.417], [3.405, 5.963, 19.513], [5.196, 1.084, 21.336], [8.315, 6.912, 13.03], [8.639, 10.648, 17.284], [6.434, 6.68, 19.028], [1.712, 7.8, 17.69], [9.854, 9.033, 15.363], [0.759, 6.8, 18.865], [0.299, 6.555, 11.852], [7.497, 9.227, 19.705], [3.616, 6.315, 15.904], [8.367, 9.591, 15.948], [0.922, 2.539, 15.915], [7.424, 2.339, 15.53], [1.912, 7.878, 15.978], [0.738, 10.796, 13.838], [1.497, 2.786, 14.226], [8.652, 4.317, 18.728]]}, "run_times": ["melt and quench of 2 cells with the learned potential PET-MAD, 64 runs (169 atoms): 2,301 to 7,429 s each on 4 vCPUs (AMD EPYC, Intel Xeon).", "r²SCAN relaxation, 128 runs (169 atoms): 111 to 795 s each on 16 vCPUs (AMD EPYC, Intel Xeon).", "HSE06 single point, 4 runs (169 atoms): 723 to 1,147 s each on 16 vCPUs (AMD EPYC, Intel Xeon)."]}